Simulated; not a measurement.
{"formula": "Sr2CeCrO6", "space_group": "P2_1/c", "property": "magnetic ground state among collinear orders", "method": {"name": "r²SCAN+U (U = 1 eV on Ce and 1 eV on Cr)", "program": "dft", "known_error": "On oxides and halides with a U in our tests, it told rightly whether a magnet has a net moment or is an antiferromagnet in 158 of 184, missed measured ordered moments by 0.3 μB on average, and gave an order to 10 of 11 that really have none."}, "notes": ["The moments are spins alone, and a site's is that within a sphere whose radius is about 0.4 of its atom's shortest bond.", "A label such as O1 counts that element's sites, in the structure's order."], "caution": "Some of these results are doubtful; see the notes after them.", "values": {"magnetic_order": "ferromagnetic", "kind_of_order_is_decided_in_this_method": true, "net_moment_μB_per_formula_unit": 2.0, "magnetisation_T": 0.17, "site_moments_μB": {"Cr": 1.69, "O1": -0.03}, "list_of_orders": [{"order": "parallel spins", "energy_meV_per_magnetic_atom": 0}, {"order": "spins opposed in half of the Cr–Cr pairs at 5.75 Å, 2/3 at 5.77 Å and all at 5.79 Å", "energy_meV_per_magnetic_atom": 2.7}, {"order": "spins opposed in 1/4 of the Cr–Cr pairs at 5.75 Å, 2/3 at 5.77 Å and all at 5.79 Å", "energy_meV_per_magnetic_atom": 3.3}, {"order": "spins opposed in none of the Cr–Cr pairs at 5.75 Å, 2/3 at 5.77 Å and all at 5.79 Å", "energy_meV_per_magnetic_atom": 3.9}, {"order": "spins opposed in all of the Cr–Cr pairs at 5.75 Å, none at 5.77 Å and all at 5.79 Å", "energy_meV_per_magnetic_atom": 4.8}]}, "structure": {"cell": {"a": 5.79, "b": 5.774, "c": 9.939, "beta": 125.34}, "sites": [["Sr", "4e", 0.2595, 0.0269, 0.7515], ["Ce", "2a", 0, 0, 0], ["Cr", "2d", 0.5, 0, 0.5], ["O", "4e", 0.2012, 0.0138, 0.2713], ["O", "4e", 0.2732, 0.7104, 0.0383], ["O", "4e", 0.3389, 0.2408, 0.0379]], "relaxed_in": "r²SCAN+U (U = 1 eV on Ce and 1 eV on Cr)", "starting_structure": "a calculated one from the Alexandria database"}, "ground_state": {"method": "r²SCAN+U", "program": "dft", "energy_above_hull_meV_per_atom": 71}, "notes_on_the_results": {"notes": ["By their coarse meshes of k-points, the list's energies can be several meV off.", "Learned potentials relaxed some other structures of this formula and put them higher, and DFT didn't calculate them, so one may still be lower.", "This is the lowest state found from ten collinear starts. The list's distances and energies, per Cr, are from rougher runs with fewer k-points, on the structure relaxed from parallel spins. With the full k-points, and relaxed only where that promised a gain, the best other state lies 2.8 meV per Cr higher. The list leaves out further states, from +4.0 up.", "The electrons with a U may settle in several states, and this is the lowest that a search found in this cell.", "In our tests on oxides of tetravalent or pentavalent Cr, so narrow a gap in r²SCAN with a U was typically a quarter of HSE06's. So it may be several times too narrow, though the only one that we could set against measurement was too wide."]}}